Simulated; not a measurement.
{"formula": "Cs2BaPu2O7", "space_group": "I4/mmm", "property": "Bader charges", "method": {"name": "r²SCAN+U (U = 1 eV on Pu), with Bader's analysis of the density", "program": "our DFT code", "known_error": "In our tests on over 100 crystals, our DFT code's and VASP's mean charges of an element differed by 0.01 e in the median, and by about 0.3 e at most, in perchlorates, where our DFT code's match a calculation with all the electrons."}, "notes": ["Sites are numbered by element in the order of the structure's list, and are given only where an element's atoms differ by 0.05 e or more.", "A Bader charge is not an oxidation state: in a salt it's usually smaller, and in an alloy it also counts how the atoms share the space.", "Our own script averages the atoms' charges, and gives any maximum of the density on a bond between two like atoms of a non-metal or metalloid to those atoms.", "The values leave out spin–orbit coupling.", "The remaining notes are on the crystal's structure and ground state.", "r²SCAN+U can choose the wrong magnetic order, or give one to a crystal that really has none."], "caution": "The crystal's structure or ground state is in some doubt; see the notes after the results.", "structure": {"cell": {"a": 4.379, "c": 23.559}, "sites": [["Cs", "4e", 0, 0, 0.1916], ["Ba", "2a", 0, 0, 0], ["Pu", "4e", 0, 0, 0.4088], ["O", "2b", 0, 0, 0.5], ["O", "4e", 0, 0, 0.3253], ["O", "8g", 0, 0.5, 0.0833]], "relaxed_in": "r²SCAN+U (U = 1 eV on Pu)", "starting_structure": "a calculated one from the Alexandria database"}, "values": {"mean_charges_e": {"Cs": 0.85, "Ba": 1.59, "Pu": 2.57, "O": -1.2}, "charges_of_unlike_sites_e": {"O1": -1.18, "O2": -1.15, "O3": -1.24}, "mean_basin_volumes_Å3": {"Cs": 34.2, "Ba": 23.1, "Pu": 14.7, "O": 15.0}}, "ground_state": {"method": "r²SCAN+U", "program": "our DFT code", "energy_above_hull_meV_per_atom": 0, "magnetic_order": "antiferromagnetic"}, "notes_on_the_results": {"notes": ["The remaining notes are on the crystal's structure and ground state.", "The ground state's moments on plutonium are the spins alone, without the orbital moments that spin–orbit coupling brings. The real moments on plutonium, and their order, may be quite different, or they may vanish.", "An order of the f orbitals shifts atoms by up to 0.04 Å, which is averaged out in the structure that is given.", "The electrons with a U may settle in several states, and the search for others didn't end, so a lower one may have been missed."]}, "run_times": {"this_property": ["Our DFT code, r²SCAN+U single point with Bader charges (48 atoms, 48 k-points, spin-polarised): 69 s on 16 vCPUs (AMD EPYC)."]}}